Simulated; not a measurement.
{"formula": "Cu2ZnSiTeS3", "space_group": "Cm", "property": "point defect", "of": {"defect": "P on Si's site"}, "method": {"name": "HSE06 supercell at one k-point, with the atoms held where r²SCAN left them after a search in PBEsol, and corrected for its size", "program": "VASP 6.6.1, with our DFT code for the band gap and the permittivities, and pydefect 0.10.1 for the correction"}, "notes": ["Charges from +1 to −1 were calculated, in a supercell of 48 atoms whose images lie 10.1 Å apart. There, at one mean-value k-point, away from Γ, VASP relaxed eleven defect structures with PBEsol, and then, with r²SCAN, the best at each charge that the defect held. A relaxation stops, often at its first step in the second functional, once it is predicted to gain under 4 meV more in the first or 8 meV in the second, and that gain is counted. One that runs out of steps may have up to 50 meV left. The size correction (after Kumagai and Oba) uses a static permittivity of 9.5 to 10.7 by axis.", "VASP then ran HSE06 on three of the defect's structures and on the perfect cell, with the atoms held. Those are the states that were stable in r²SCAN or might become so, and the hybrid hasn't tested any other charge. The valence-band top is the perfect cell's highest level, moved by r²SCAN's step from its k-point to the true top, and the gap of 1.8 eV is HSE06's by our DFT code. These values leave out spin–orbit coupling, which hardly changes the ground state's gap.", "Only the nearest neighbours are listed, so longer bonds may be left out.", "The remaining notes are on the crystal's structure and ground state.", "r²SCAN puts Cu's and Ag's filled d levels too high, so such a compound's gap is typically 0.6 to 1.1 eV too narrow, and can close."], "caution": "Some of these results are doubtful; see the notes after them.", "structure": {"cell": {"a": 7.723, "b": 7.565, "c": 6.612, "beta": 124.77}, "sites": [["Cu", "4b", 0, 0.2187, 0], ["Zn", "2a", 0.4912, 0, 0.46], ["Si", "2a", 0.9632, 0, 0.4617], ["Te", "2a", 0.3554, 0, 0.7403], ["S", "2a", 0.8618, 0, 0.7052], ["S", "4b", 0.3581, 0.2681, 0.2246]], "relaxed_in": "r²SCAN", "starting_structure": "a calculated one from the Open Quantum Materials Database"}, "values": {"host_band_gap_eV": 1.85, "stable_charges": [1, 0, -1], "transition_levels": [{"charges": "+1/0", "above_valence_band_eV": 1.02, "below_conduction_band_eV": 0.82}, {"charges": "0/-1", "above_valence_band_eV": 1.1, "below_conduction_band_eV": 0.75}]}, "ground_state": {"method": "r²SCAN", "program": "our DFT code", "energy_above_hull_meV_per_atom": 50, "magnetic_order": "none"}, "notes_on_the_results": {"notes": ["As the Fermi level rises through the gap, the defect's charge goes from +1 to 0, then −1. (+1/0) lies 1.02 eV above the valence-band top and 0.82 eV below the conduction-band bottom. (0/−1) lies 1.10 eV above the valence-band top and 0.75 eV below the conduction-band bottom.", "Counting from the valence-band top, the study from r²SCAN's energies, in the same gap, has (+1/0) at 0.88 eV; (0/−1) at 1.09 eV.", "At a charge of +1, it has 3 S at 2.11 to 2.15 Å and 1 Te at 2.48 Å, where Si had 3 S at 2.17 Å and 1 Te at 2.49 Å. At a charge of 0, with one unpaired electron and 70% of the atoms' spin on three S and one P, it has 3 S at 2.18 to 2.33 Å and 1 Te at 2.51 Å, where Si had 3 S at 2.17 Å and 1 Te at 2.49 Å. At a charge of −1, it has 3 S at 2.24 to 2.46 Å and 1 Te at 2.58 Å, where Si had 3 S at 2.17 Å and 1 Te at 2.49 Å, and lies 0.3 Å off the site.", "The charge 0 is stable by only 0.04 eV, which is within this method's error, so it may not be stable at all."], "on_the_method": {"known_error": "Twenty donors' levels were 0.13 eV from measured ones on average, but the eight deeper than 0.1 eV were 0.3 off and the worst 1.2."}}, "run_times": {"this_property": ["Our DFT code, r²SCAN single point (8 atoms, 60 k-points): 8 s on 4 vCPUs (AMD EPYC).", "Our DFT code, HSE06 single point with band energies (8 atoms, 100 k-points, bands at 3 k-points): 75 s on 16 vCPUs (AMD EPYC).", "Our DFT code, r²SCAN single point with band energies (8 atoms, 128 k-points, bands at 4 k-points): 14 s on 4 vCPUs (AMD EPYC).", "Our DFT code, r²SCAN DFPT Γ-point phonons, permittivity and Born charges with their ground state (8 atoms, 128 k-points, further k-points of its own for the field's response): 55 s on 16 vCPUs (AMD EPYC).", "pydefect, finite-size charge corrections, 12 runs: 2 to 3 s each on 4 vCPUs (AMD EPYC), summing to 32 s.", "Its runs, timed or not, include those on the perfect crystal, and the semilocal search for the defect's structures."]}}